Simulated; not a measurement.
{"formula": "Sc2ZrSi2", "space_group": "P4/mbm", "property": "electric field gradients and quadrupole couplings", "method": {"name": "r²SCAN", "program": "dft", "known_error": "In our tests on 74 crystals, none a known magnet or with a U, 83 quadrupole couplings lay typically 10% from the measured ones, but small ones can be far off, and in four salts with nearly degenerate d orbitals Fe's Mössbauer splittings were mostly 1.6 to 3 times too large."}, "notes": ["The gradients are for atoms at rest. Vzz is the tensor's principal value of largest size. A coupling is the size of eQVzz/h, for the isotope's tabulated quadrupole moment Q (Stone, IAEA, INDC(NDS)-0833, 2021).", "The gradients are those of the magnetic state, whose order, uneven filling of the orbitals or slight distortion can give a site a gradient or an asymmetry that the structure's symmetry forbids. Where it makes a site's atoms differ, the largest is given. An NQR line leaves out the hyperfine field of that order, which would split it."], "caution": "Some of these results are doubtful; see the notes after them.", "values": {"sites": {"Sc": {"Vzz_1e21_V_per_m2": -0.56, "asymmetry": 0.39, "Vzz_axis": "along c", "isotope": "45Sc", "quadrupole_coupling_size_MHz": 3.0, "highest_NQR_line_MHz": 0.633}, "Zr": {"Vzz_1e21_V_per_m2": 9.12, "asymmetry": 0.0, "isotope": "91Zr", "quadrupole_coupling_size_MHz": 38.8, "highest_NQR_line_MHz": 11.6}, "Si": {"Vzz_1e21_V_per_m2": -2.45, "asymmetry": 0.56}}}, "structure": {"cell": {"a": 7.116, "c": 3.782}, "sites": [["Sc", "4g", 0.1745, 0.6745, 0], ["Zr", "2b", 0, 0, 0.5], ["Si", "4h", 0.377, 0.877, 0.5]], "relaxed_in": "r²SCAN", "starting_structure": "a calculated one from the Alexandria database"}, "ground_state": {"method": "r²SCAN", "program": "dft", "energy_above_hull_meV_per_atom": 110, "magnetic_order": "antiferromagnetic"}, "notes_on_the_results": {"notes": ["At Zr and Si, a coarser mesh of k-points may change the gradient by up to a quarter, or by 0.04 × 10²¹ V/m² where it is small.", "The remaining notes are on the crystal's structure and ground state.", "DFT often gives a metal weak moments that the real one lacks, so this one's may not be real."]}, "run_times": {"this_property": ["r²SCAN single point with electric field gradients, 2 runs (10 atoms, spin-polarised): 37 s (980 k-points) and 51 s (1,920 k-points) on 16 vCPUs (AMD EPYC)."]}}